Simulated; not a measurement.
{"formula": "Ca2BN2H", "space_group": "Pnma", "property": "surface energy and band edges", "of": {"face": "(2 1 0)", "termination": "N, with H at 0.17 Å beneath it as cut"}, "method": {"name": "r²SCAN on a slab, with HSE06 for the band edges that are marked so", "program": "dft", "known_error": "In our tests on ten faces, ionisation energies were on average 0.4 eV off in HSE06 and 0.8 in r²SCAN, and up to 1.1 and 1.7 too low (MgO), and seven faces' affinities 0.3 and 0.4 eV off on average, and up to 0.9 and 1.2; the surface energy is untested."}, "notes": ["The band edges are the crystal's own, and leave out the face's states in the gap.", "The cut breaks 10.3 Ca–N (2.38 to 2.62 Å) and 3.4 Ca–H (2.35 Å) bonds per nm², for the two new faces together.", "The slab is bare and stoichiometric. A learned potential (PET-OMat) chose its cut and starting positions, from which r²SCAN relaxed it, with its middle held. A reconstruction may have been missed.", "The remaining notes are on the crystal's structure and ground state.", "The gap in r²SCAN is typically 20 to 30% too narrow, by our tests."], "structure": {"cell": {"a": 9.158, "b": 3.654, "c": 9.953}, "sites": [["Ca", "4c", 0.0264, 0.25, 0.1557], ["Ca", "4c", 0.1768, 0.25, 0.5241], ["B", "4c", 0.2344, 0.25, 0.8236], ["N", "4c", 0.1525, 0.25, 0.9359], ["N", "4c", 0.321, 0.25, 0.7171], ["H", "4c", 0.4592, 0.25, 0.104]], "relaxed_in": "r²SCAN", "starting_structure": "a measured one from the Crystallography Open Database", "slab": {"atoms": 144, "thickness_A": 17.1, "surface_cell": {"a": 9.95, "b": 11.72, "gamma": 90.0}}}, "values": {"surface_energy_J_per_m2": 0.65, "ionisation_energy_eV": 4.64, "electron_affinity_eV": 1.22, "ionisation_energy_hse06_eV": 5.09, "electron_affinity_hse06_eV": 0.86, "gap_at_face_eV": 3.26, "filled_surface_states_above_valence_top_eV": 0.16, "tensile_surface_stress_averaged_over_directions_N_per_m": 0.2, "outer_atoms_move_out_from_slab_middle_A": {"N": -0.21}}, "ground_state": {"method": "r²SCAN", "program": "dft", "energy_above_hull_meV_per_atom": 0, "magnetic_order": "none"}, "run_times": {"this_property": ["The learned potential PET-OMat, first guess at the structure, which DFT may not use (24 atoms): 12 s on 4 vCPUs (Intel Xeon).", "The learned potential PET-OMat, screening and relaxations of candidate slabs, 3 runs (at most 128 atoms): from 2.7 min (1 face) to 8.8 min (14 faces) on 16 vCPUs, summing to 15 min.", "r²SCAN relaxation in a fixed cell, 6 runs (cell with vacuum): from 22 s (48 atoms, 10 k-points, 6 steps) to 47 s (144 atoms, 4 k-points, 5 steps) on 16 vCPUs (AMD EPYC), summing to 2.8 min.", "r²SCAN single point, 9 runs (cell with vacuum): from 12 s (48 atoms, 8 k-points) to 55 s (144 atoms, 6 k-points) on 16 vCPUs, summing to 3.8 min.", "r²SCAN single point, 3 runs (24 atoms, 54 k-points): 11 to 15 s each on 4 vCPUs, summing to 40 s.", "r²SCAN single point with band energies, 3 runs (cell with vacuum): from 43 s (72 atoms, 18 k-points, bands at 21 k-points) to 2.1 min (144 atoms, 6 k-points, bands at 12 k-points) on 16 vCPUs (AMD EPYC), summing to 3.7 min.", "r²SCAN single point with band energies, 2 runs (24 atoms, bands at 1 k-point): 10 s (20 k-points) and 13 s (32 k-points) on 4 vCPUs (AMD EPYC).", "HSE06 single point with band energies (24 atoms, 20 k-points, bands at 1 k-point): 15 s on 16 vCPUs (AMD EPYC).", "HSE06 single point, 3 runs (cell with vacuum): from 55 s (48 atoms, 8 k-points) to 3.1 min (96 atoms, 4 k-points) on 16 vCPUs, summing to 5.0 min.", "Together these used 8.2 vCPU-hours.", "These runs were for 3 cuts of its faces together."]}}